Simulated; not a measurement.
{"formula": "Cu2MgIn2S5", "space_group": "Cm", "property": "Seebeck coefficient against doping and temperature", "of": {"carriers": "electrons"}, "method": {"name": "Boltzmann equation at a constant relaxation time, on r²SCAN's bands with spin–orbit coupling", "program": "The DFT code and BoltzTraP2 26.3.1", "known_error": "In our tests on 18 doped crystals with gaps under 1 eV in r²SCAN, it missed 76 measured coefficients by 24 μV/K in the median, and nine in ten by under 100. Our checks add no k-points between the lines that a note describes, so a value can occasionally be off by several times what they show, above all where many bands cross near an edge, as in a supercell."}, "notes": ["The undoped values hang on the gap, and the coefficient above all on the assumption that electrons and holes have the same relaxation time. At 300 K they hold only for a perfect crystal, since a real one's defects can outnumber so few carriers.", "Each mass is that of one parabolic band with as many electrons and the same conductivity or Seebeck coefficient. Those are of the electrons alone, and count the undoped crystal's own among them.", "The values without an axis are for grains of all orientations side by side. In so low a symmetry the axes are the conductivity's principal ones, which are found anew at each doping and temperature.", "While one sign of carrier conducts, the coefficient depends on how the relaxation time changes with energy, and not on its length. The second set of values has scattering in proportion to the density of states, which in doped crystals missed measurements by more, nearly always falling short, and sometimes had the wrong sign.", "The highest power factor is sought among the dopings of 10¹⁷ to 10²¹ per cm³ that give the coefficient the carriers' own sign, and leave the Fermi level within 0.5 eV of the gap.", "Doping only moves the Fermi level in the static crystal's bands, which is crude at 10²¹ per cm³. Phonon drag and polarons are left out, and whether the crystal can be so doped or so heated isn't calculated.", "The remaining notes are on the crystal's structure and ground state.", "r²SCAN puts Cu's and Ag's filled d levels too high, so such a compound's gap is typically 0.6 to 1.1 eV too narrow, and can close."], "caution": "Some of these results are doubtful; see the notes after them.", "values": {"net_doping_per_cm3": [1e+18, 1e+19, 1e+20, 1e+21], "seebeck_coefficient_microvolt_per_K": {"300 K": [-250, -95, -29, null], "600 K": [-296, -167, -58, null], "900 K": [-193, -199, -87, null]}, "seebeck_coefficient_with_scattering_by_density_of_states_microvolt_per_K": {"300 K": [-197, -52, -4, null], "600 K": [-264, -106, -11, null], "900 K": [-211, -142, -22, null]}, "seebeck_coefficient_by_axis_microvolt_per_K": {"best conducting": {"300 K": [-250, -95, -30, null], "600 K": [-248, -167, -61, null], "900 K": [-88, -181, -94, null]}, "second": {"300 K": [-251, -95, -29, null], "600 K": [-318, -167, -57, null], "900 K": [-255, -209, -85, null]}, "third": {"300 K": [-251, -95, -28, null], "600 K": [-328, -167, -55, null], "900 K": [-278, -211, -80, null]}}, "conductivity_over_relaxation_time_1e18_per_ohm_m_s": {"300 K": [0.17, 1.5, 9.6, null], "600 K": [0.19, 1.4, 9.4, null], "900 K": [0.63, 1.4, 8.9, null]}, "conductivity_over_relaxation_time_by_axis_1e18_per_ohm_m_s": {"best conducting": {"300 K": [0.18, 1.6, 10, null], "600 K": [0.21, 1.4, 10, null], "900 K": [0.77, 1.5, 9.6, null]}, "second": {"300 K": [0.18, 1.6, 10, null], "600 K": [0.2, 1.4, 9.8, null], "900 K": [0.61, 1.4, 9.2, null]}, "third": {"300 K": [0.16, 1.4, 8.6, null], "600 K": [0.17, 1.2, 8.3, null], "900 K": [0.51, 1.2, 7.8, null]}}, "undoped_seebeck_coefficient_microvolt_per_K": {"300 K": -451, "600 K": -242, "900 K": -180}, "undoped_seebeck_coefficient_with_scattering_by_density_of_states_microvolt_per_K": {"300 K": -664, "600 K": -328, "900 K": -220}, "undoped_seebeck_coefficient_by_axis_microvolt_per_K": {"best conducting": {"300 K": -172, "600 K": -77, "900 K": -57}, "second": {"300 K": -620, "600 K": -341, "900 K": -256}, "third": {"300 K": -721, "600 K": -393, "900 K": -286}}, "undoped_conductivity_over_relaxation_time_1e18_per_ohm_m_s": {"300 K": 0.00077, "600 K": 0.096, "900 K": 0.58}, "undoped_conductivity_over_relaxation_time_by_axis_1e18_per_ohm_m_s": {"best conducting": {"300 K": 0.001, "600 K": 0.12, "900 K": 0.73}, "second": {"300 K": 0.00072, "600 K": 0.091, "900 K": 0.55}, "third": {"300 K": 0.00058, "600 K": 0.075, "900 K": 0.45}}, "undoped_carriers_of_each_sign_per_cm3": {"300 K": 3700000000000000.0, "600 K": 5.5e+17, "900 K": 3.9e+18}, "fermi_level_above_the_conduction_band_bottom_eV": {"300 K": [0.0, 0.1, 0.37, null], "600 K": [-0.06, 0.07, 0.36, null], "900 K": [-0.05, 0.04, 0.34, null]}, "conductivity_mass_in_electron_masses": {"300 K": [0.16, 0.19, 0.29, null], "600 K": [0.19, 0.2, 0.3, null], "900 K": [0.22, 0.23, 0.32, null]}, "seebeck_mass_in_electron_masses": {"300 K": [0.15, 0.16, 0.21, null], "600 K": [0.16, 0.17, 0.21, null], "900 K": [0.17, 0.18, 0.22, null]}, "highest_power_factor_over_relaxation_time_1e10_W_per_m_K2_s": {"300 K": 1.4, "600 K": 4.0, "900 K": 7.2}, "doping_at_that_power_factor_per_cm3": {"300 K": 5e+18, "600 K": 2e+19, "900 K": 4e+19}, "seebeck_coefficient_at_that_power_factor_microvolt_per_K": {"300 K": -131, "600 K": -131, "900 K": -127}, "gap_of_these_bands_eV": 0.41}, "structure": {"cell": {"a": 20.493, "b": 3.955, "c": 5.513, "beta": 105.53}, "sites": [["Cu", "2a", 0, 0, 0], ["Cu", "2a", 0.1956, 0, 0.1993], ["Mg", "2a", 0.4039, 0, 0.4137], ["In", "2a", 0.596, 0, 0.6058], ["In", "2a", 0.7974, 0, 0.8161], ["S", "2a", 0.0983, 0, 0.3319], ["S", "2a", 0.2946, 0, 0.5332], ["S", "2a", 0.4984, 0, 0.7833], ["S", "2a", 0.6975, 0, 0.9841], ["S", "2a", 0.904, 0, 0.1547]], "relaxed_in": "r²SCAN", "starting_structure": "a calculated one, made by putting other elements into a structure from the Materials Project or the Crystallography Open Database and relaxing it with the learned potential PET-OMat"}, "ground_state": {"method": "r²SCAN", "program": "dft", "energy_above_hull_meV_per_atom": 23, "magnetic_order": "none"}, "notes_on_the_results": {"notes": ["The undoped crystal's own electrons and holes change the coefficient by 10 μV/K or more up to 10¹⁸ per cm³ at 600 K and up to 10¹⁹ at 900 K, and the second set's often at heavier doping and lower temperature too. Those values hang on the gap, and on giving electrons and holes the same relaxation time. r²SCAN usually makes a gap too narrow.", "The bands have a gap of 0.41 eV, against a gap of 0.42 eV without spin–orbit coupling.", "Within 0.3 eV of their bottom, the conduction bands have minima at Γ (one valley).", "The sums count the calculated bands' states within 1.2 eV of the band edges, with BoltzTraP2's limit on the Fermi function's argument (fd._FD_XMAX) set to 60. For the second set, our script finds the mean squared velocity at each energy in bins of 0.005 meV, on up to eight randomly shifted k-meshes.", "BoltzTraP2 interpolated the bands from 1,064 k-points that symmetry leaves distinct, and misses further points near the edges by about 1 meV. The crystal's lattice planes lie up to 9.9 Å apart, so each k-point near a band edge was put on a line of 16 across the zone, at right angles to those planes. As a check, the sums were repeated with lines of half as many, and with a Fourier series that is smoother from one line to the next, each time with other random shifts. That changes the given tables of Seebeck coefficients and conductivities by 1% or less, with a coefficient's size taken as at least 86 μV/K and at most 500.", "A null Seebeck coefficient at one doping is where the Fermi level would lie over 0.5 eV beyond the gap, which wasn't calculated."]}, "run_times": {"this_property": ["r²SCAN+SOC single point with band energies, 8 runs (10 atoms, 100 k-points): from 20 s (bands at 5 k-points) to 2.6 min (bands at 191 k-points) on 16 vCPUs, summing to 11 min.", "BoltzTraP2, band interpolation and Boltzmann transport, 3 runs (10 atoms, 16 bands): from 40 s to 68 s (both of those: 1,064 irreducible k-points) on 4 vCPUs (AMD EPYC), summing to 2.5 min.", "BoltzTraP2, band interpolation and search for valleys (10 atoms, 16 bands, 303 irreducible k-points): 19 s on 4 vCPUs (Intel Xeon).", "Together these used 3.0 vCPU-hours."]}}